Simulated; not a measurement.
{"formula": "C7H10O5", "space_group": "P1", "property": "lattice thermal conductivity", "of": {"temperature_K": 600}, "method": {"name": "the phonons' Boltzmann equation with three-phonon, four-phonon and isotope scattering, and wave-like tunnelling between branches, on forces from r²SCAN+rVV10", "program": "The DFT code, phono3py 4.13 and FourPhonon 1.3, with our own scripts for the force constants", "known_error": "In our tests near 300 K, some in PBEsol, crystals that were too anharmonic for this method or had imaginary modes came out at 0.3 to 4 times the measured value."}, "notes": ["An element's sites are numbered in the order in which the structure lists them.", "Wavevectors q are in the reciprocal axes of the conventional cell.", "The remaining notes are on the crystal's structure and ground state.", "In a crystal of molecules, the gap in r²SCAN+rVV10 was typically 35 to 45% narrower than by G₀W₀ in our tests."], "caution": "Some of these results are doubtful; see the notes after them.", "structure": {"cell": {"a": 5.027, "b": 5.33, "c": 7.27, "alpha": 95.55, "beta": 104.21, "gamma": 103.14}, "sites": [["C", "1a", 0, 0, 0], ["C", "1a", 0.0713, 0.1144, 0.4538], ["C", "1a", 0.1739, 0.887, 0.5253], ["C", "1a", 0.6679, 0.556, 0.8632], ["C", "1a", 0.83, 0.9802, 0.2674], ["C", "1a", 0.8884, 0.7138, 0.2175], ["C", "1a", 0.9296, 0.7074, 0.0173], ["H", "1a", 0.0397, 0.7821, 0.6057], ["H", "1a", 0.1064, 0.626, 1.0059], ["H", "1a", 0.2282, 0.0881, 0.0607], ["H", "1a", 0.2357, 0.4388, 0.3688], ["H", "1a", 0.395, 0.9429, 0.6122], ["H", "1a", 0.5511, 0.4011, 0.5945], ["H", "1a", 0.6211, 0.9638, 0.2912], ["H", "1a", 0.7223, 0.5482, 0.2286], ["H", "1a", 0.9362, 0.0412, 0.8538], ["H", "1a", 0.9966, 0.2202, 0.5588], ["O", "1a", 0.1545, 0.7204, 0.3518], ["O", "1a", 0.3005, 0.2852, 0.4087], ["O", "1a", 0.4266, 0.5114, 0.8781], ["O", "1a", 0.7309, 0.4823, 0.7022], ["O", "1a", 0.8406, 0.1122, 0.1077]], "relaxed_in": "r²SCAN+rVV10", "starting_structure": "a measured one from the Crystallography Open Database"}, "values": {"conductivity_W_per_m_K": null}, "ground_state": {"method": "r²SCAN+rVV10", "program": "dft", "energy_above_hull_meV_per_atom": 228, "magnetic_order": "none"}, "notes_on_the_results": {"notes": ["The conductivity isn't settled, since the calculation gives its phonons a mean width of 37.5% of their frequencies, counting none as over 100%, which is too wide for the method, whose limit is 8%. That width may be the method's error, since the crystal has stiff bonds, with phonons up to 3277 cm⁻¹, and where such bonds swing, as in a molecular ion, this method can overstate four-phonon scattering. Without four-phonon scattering, whose calculated rates are unsure once they are so high, the mean width would be 7.3%. The fitted force constants give no imaginary phonon.", "Much of the heat would pass by tunnelling between modes, which this method overestimates in a crystal of weakly bound layers, chains or molecules. The solution itself came to 5.23 W/(m K), as a mean over directions. That and the figures below may be far off, and count as no values. In our tests, crystals that were too anharmonic mostly came out at 0.4 to 0.9 times their measured conductivities, but CuI at 4 times. The force constants were fitted to the forces in 296 randomly displaced supercells, with Born charges found by perturbation theory with r²SCAN.", "By direction, the solution came to 7.04 W/(m K) along a, 3.49 along b and 5.11 along c, and its principal values are 3.45, 4.95 and 7.27. The lowest lies 9° from b. The lowest isn't settled, since much of it is tunnelling between modes, which this method overestimates across weakly bound layers or chains. The middle principal value, 4.95, may be too high, since 99% of it is tunnelling between modes, which this method overestimates across weakly bound chains or molecules.", "The heat capacity is 2.97 MJ/(m³ K). In displacements as large as classical thermal motion's, the cubic forces are 16% of the harmonic ones. The strongest bonds set that figure, which says little of a loosely held atom. Over all the modes, most of which carry little heat, the phonons' widths are on average 37.5% of their frequencies, and would be 7.3% without four-phonon scattering. Four-phonon collisions make 58% of the scattering of those that carry the heat.", "Half of the heat is carried by phonons below 94 cm⁻¹, and nine tenths below 446, in a spectrum that reaches 3277 and whose widest gap runs from 1743 to 2834. Half is carried by free paths of over 0.21 nm, in modes that hold 1.3% of the heat capacity. Half is carried by phonons that are faster than 1.7 km/s, and half by those that live longer than 0.14 ps. These medians follow whichever modes still carry the heat, so more scattering can raise them.", "By frequency, in steps of 100 cm⁻¹ from zero, the shares of the heat are 51, 17, 7, 11, 5, 4, 0 and 0%, with 5% above 800. By branch, counted from the lowest at each wavevector, the first 6 carry 13, 31, 3, 2, 2 and 2%, and the other 60 together 48%.", "These are the 8 modes with the largest shares of the heat on this mesh of 315 wavevectors, each with its number of equivalent wavevectors, its frequency, speed and lifetime, and their joint share: branch 2 at q = (0, 0, 1/5), ×2, 19 cm⁻¹, 2.7 km/s, 1.2 ps, 7.1%; branch 2 at q = (1/9, 0, −1/5), ×2, 25 cm⁻¹, 4.3 km/s, 0.41 ps, 5.8%; branch 2 at q = (0, 1/7, −1/5), ×2, 24 cm⁻¹, 2.5 km/s, 1.3 ps, 5.8%; branch 2 at q = (0, 1/7, 1/5), ×2, 37 cm⁻¹, 2.9 km/s, 0.78 ps, 3.9%; branch 2 at q = (1/9, 0, 1/5), ×2, 25 cm⁻¹, 2.2 km/s, 1.1 ps, 2.9%; branch 1 at q = (0, 0, 1/5), ×2, 13 cm⁻¹, 1.6 km/s, 1.4 ps, 2.6%; branch 3 at q = (1/9, 1/7, −1/5), ×2, 50 cm⁻¹, 2.9 km/s, 0.26 ps, 1.4%; branch 2 at q = (2/9, 0, 0), ×2, 41 cm⁻¹, 2.3 km/s, 0.47 ps, 1.2%. The modes nearest Γ also stand for the longer waves that the mesh misses, so their shares, and those of the lowest frequencies, depend on the mesh. The four-phonon rates are sampled at random, so the lifetime and share of a mode that is scattered mostly that way can be far off.", "It would be 4% higher without four-phonon scattering, the same with one isotope of each element, and the same by relaxation times. Tunnelling between modes gives 99% of it, or 5.2 W/(m K), which is left out of the shares of the heat above. In grains of 100 nm, whose walls scatter every phonon, it is 5.23 W/(m K), or 100% as much. That includes 5.2 W/(m K) of tunnelling, which was calculated again with the walls' scattering added to the modes' widths. Of the heat in those grains, tunnelling aside, half is carried below 96 cm⁻¹ and nine tenths below 447, and the lowest three branches carry 46%. Tunnelling isn't calculated again for the mean values without four-phonon scattering and with one isotope of each element, but is held at 5.2 W/(m K).", "By the fitted force constants, the lowest optical mode at Γ is 63 cm⁻¹, moving the atoms mostly along b, with 93% of its kinetic energy on O (55% on O3 and 33% on O4); and the lowest mode of the waves that double the cell, at q = (1/2, 1/2, 1/2), is 28 cm⁻¹, with 51% of its kinetic energy on O (19% on O4 and 11% on O5), 39% on C (13% on C3) and 11% on H. Under 40 cm⁻¹ the fit can be off by tens of cm⁻¹, and can hide a weak instability. A mode can be low because its atoms are heavy, so these shares needn't show which atom is held most loosely.", "At 600 K its phonons are strongly damped. Heat then also shifts their frequencies, which is left out, and can change the value by a third or more. The widths and the four-phonon share may be too high, and the conductivity too low, since the crystal has stiff bonds, with phonons up to 3277 cm⁻¹, and where such bonds swing, as in a molecular ion, this method can overstate four-phonon scattering. Hydrogen's zero-point motion is large, and its effect on the force constants is left out. In our test, r²SCAN gave LiH 1.5 times its measured conductivity, and NaH 3 times a pressed pellet's.", "In its harmonic spectrum, by frozen waves, a mode at Γ or on the zone's boundary is too soft, beside the calculation's noise, to be sure of its frequency or that it's real.", "The remaining notes are on the crystal's structure and ground state.", "Its volume ends 5% smaller than in the measured structure from which it began. The calculation leaves out thermal and zero-point expansion."]}, "run_times": {"this_property": ["Drawing of randomly displaced supercells: 9 s on 4 vCPUs (AMD EPYC).", "r²SCAN+rVV10 single point, 8 runs (66 atoms, 4 k-points): 8 to 10 s each on 4 vCPUs (Intel Xeon), summing to 77 s.", "r²SCAN+rVV10 single point, 292 runs: from 4 s (66 atoms, 2×2×2 k-mesh) to 25 s (110 atoms, 6 k-points) on 16 vCPUs (Intel Xeon), summing to 34 min.", "r²SCAN DFPT permittivity and Born charges with their ground state (22 atoms, 60 k-points, further k-points of its own for the field's response): 18 s on 16 vCPUs (Intel Xeon).", "phono3py and FourPhonon, phonon Boltzmann transport with three-phonon scattering and randomly sampled four-phonon processes, after a fit of force constants to given forces (22 atoms, 315 three-phonon q-points): 58 min on 16 vCPUs (Intel Xeon).", "Together these used 25 vCPU-hours."]}}